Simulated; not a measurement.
{"formula": "CdZn3Al8S16", "space_group": "R3m", "property": "band gap", "method": {"name": "HSE06, without phonons or spin–orbit coupling, but for the values that name the coupling", "program": "dft", "known_error": "In our tests on 150 semiconductors to which it gave 1 to 4 eV, HSE06 missed the measured gap by 0.3 eV on average, and was up to about 1 eV too narrow in ionic ones."}, "notes": ["Whether the gap is direct is left open, since the calculated cell is nearly 2 copies of a smaller one, whose bands it folds together."], "values": {"band_gap_eV": 3.44, "gap_type": null, "least_direct_gap_eV": null, "band_gap_with_spin_orbit_eV": 3.41}, "structure": {"cell": {"a": 7.134, "c": 34.959}, "sites": [["Cd", "3a", 0, 0, -0.0008], ["Zn", "3a", 0, 0, 0.1246], ["Zn", "3a", 0, 0, 0.4998], ["Zn", "3a", 0, 0, 0.6251], ["Al", "3a", 0, 0, 0.3125], ["Al", "3a", 0, 0, 0.8125], ["Al", "9b", 0.1662, 0.8338, 0.3966], ["Al", "9b", 0.1673, 0.8327, 0.8948], ["S", "3a", 0, 0, 0.1917], ["S", "3a", 0, 0, 0.4338], ["S", "3a", 0, 0, 0.6925], ["S", "3a", 0, 0, 0.929], ["S", "9b", 0.1538, 0.8462, 0.269], ["S", "9b", 0.154, 0.846, 0.7693], ["S", "9b", 0.1787, 0.8213, 0.5217], ["S", "9b", 0.1854, 0.8146, 0.0237]], "relaxed_in": "r²SCAN", "starting_structure": "a calculated one from the Materials Project"}, "ground_state": {"method": "r²SCAN", "program": "dft", "energy_above_hull_meV_per_atom": 10, "band_gap_eV": 2.92, "magnetic_order": "none"}, "notes_on_the_results": {"notes": ["The gap with spin–orbit coupling is HSE06's, less the 0.03 eV that the coupling takes from the gap in r²SCAN on this structure."]}, "run_times": {"this_property": ["HSE06 single point with band energies (28 atoms, 25 k-points, bands at 5 k-points): 1.7 min on 16 vCPUs (Intel Xeon).", "r²SCAN+SOC single point with band energies (28 atoms, 25 k-points, with a search for the band edges over many further k-points): 2.8 min on 16 vCPUs (Intel Xeon).", "Together these used 72 vCPU-minutes.", "Of these, the runs added for a study of the band edges with spin–orbit coupling (methods run: r²SCAN+SOC) used 45 vCPU-minutes.", "A calculation may also rest on runs that weren't added for it."]}}